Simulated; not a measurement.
{"formula": "Fe2GeO5", "space_group": "P-1", "property": "surface energy and band edges", "of": {"face": "(0 0 1)", "termination": "2 O, with Fe at 0.56 Å and O at 0.66 Å beneath it as cut"}, "method": {"name": "r²SCAN+U (U = 2.5 eV on Fe) on a slab, with HSE06 for the band edges that are marked so", "program": "dft", "known_error": "Magnets with a gap are untested, and on ten faces of other crystals ionisation energies were on average 0.8 eV too low in r²SCAN and 0.4 eV off in HSE06, and up to 1.7 and 1.1 too low. No slab in those tests had a U."}, "notes": ["The slab was started in the crystal's magnetic order, and no other was tried at the face.", "The band edges are the crystal's own, and leave out the face's states in the gap.", "The moments are sizes, for each element's outermost atoms, however deep those lie. Each is within a sphere whose radius is about 0.4 of its atom's shortest bond, so a change in that bond at the face changes the value by that alone.", "The cut breaks 13.6 Fe–O (1.99 to 2.07 Å) bonds per nm², for the two new faces together.", "With a U, the d or f electrons at a face may have several states, and no other was sought.", "The slab is bare and stoichiometric. A learned potential (PET-OMat) chose its cut and starting positions, from which r²SCAN+U relaxed it, with its middle held. A reconstruction may have been missed.", "The remaining notes are on the crystal's structure and ground state.", "In our tests on oxides, the gap in r²SCAN with a U missed measured ones by 0.5 eV on average, and was about as often too wide as too narrow.", "r²SCAN+U can choose the wrong magnetic order, or give one to a crystal that really has none."], "caution": "The crystal's structure or ground state is in some doubt; see the notes after the results.", "values": {"surface_energy_J_per_m2": 0.88, "ionisation_energy_eV": 7.15, "electron_affinity_eV": 5.16, "ionisation_energy_hse06_eV": 7.9, "electron_affinity_hse06_eV": 4.94, "gap_at_face_eV": 1.67, "filled_surface_states_above_valence_top_eV": 0.33, "tensile_surface_stress_averaged_over_directions_N_per_m": 1.7, "outer_atoms_move_out_from_slab_middle_A": {"O": -0.01}, "moment_within_spheres_of_topmost_atoms_μB": {"Fe": 3.79}, "their_moment_within_spheres_in_the_crystal_μB": {"Fe": 3.98}}, "structure": {"cell": {"a": 5.939, "b": 7.556, "c": 8.384, "alpha": 74.11, "beta": 90.43, "gamma": 78.92}, "sites": [["Fe", "2i", 0.0402, 0.3327, 0.2962], ["Fe", "2i", 0.1348, 0.905, 0.3827], ["Fe", "2i", 0.3308, 0.1131, 0.0795], ["Fe", "2i", 0.4503, 0.7049, 0.6984], ["Ge", "2i", 0.2101, 0.7035, 0.0626], ["Ge", "2i", 0.3163, 0.2889, 0.6662], ["O", "2i", 0.0337, 0.2948, 0.0566], ["O", "2i", 0.0706, 0.2827, 0.5522], ["O", "2i", 0.1378, 0.8775, 0.6301], ["O", "2i", 0.1632, 0.8949, 0.1497], ["O", "2i", 0.2614, 0.4982, 0.7281], ["O", "2i", 0.2591, 0.5014, 0.235], ["O", "2i", 0.3168, 0.1251, 0.3139], ["O", "2i", 0.3733, 0.1047, 0.8519], ["O", "2i", 0.4419, 0.7148, 0.9345], ["O", "2i", 0.4465, 0.7281, 0.4558]], "relaxed_in": "r²SCAN+U (U = 2.5 eV on Fe)", "starting_structure": "a calculated one from the Materials Cloud three-dimensional crystals database, as copied in the data set Massive Atomic Diversity", "slab": {"atoms": 96, "thickness_A": 24.1, "surface_cell": {"a": 5.94, "b": 7.56, "gamma": 78.9}}}, "ground_state": {"method": "r²SCAN+U", "program": "dft", "energy_above_hull_meV_per_atom": 28, "magnetic_order": "ferrimagnetic"}, "notes_on_the_results": {"notes": ["The remaining notes are on the crystal's structure and ground state.", "Its opposed Fe moments are equal, as in an antiferromagnet, and it counts as ferrimagnetic only because no symmetry relates their sites.", "In rougher runs, whose k-points may differ, another magnetic order lies only 2.0 meV per Fe above the one that is given, and has a gap in r²SCAN+U that is about 0.3 eV wider."]}, "run_times": {"this_property": ["The learned potential PET-OMat, first guess at the structure, which DFT may not use (32 atoms): 11 s on 4 vCPUs (AMD EPYC).", "The learned potential PET-OMat, screening and relaxations of candidate slabs, 4 runs: from 98 s (at most 96 atoms, 1 face) to 9.3 min (at most 96 atoms, 12 faces) on 16 vCPUs (AMD EPYC), summing to 19 min.", "r²SCAN+U relaxation in a fixed cell, 6 runs (spin-polarised, cell with vacuum): from 34 s (64 atoms, 9 k-points, 5 steps) to 92 s (96 atoms, 6 k-points, 6 steps) on 16 vCPUs, summing to 5.9 min.", "r²SCAN+U single point, 12 runs (spin-polarised): from 14 s (32 atoms, 48 k-points) to 2.2 min (96 atoms, 12 k-points, cell with vacuum) on 16 vCPUs, summing to 10 min.", "r²SCAN+U single point with band energies, 4 runs (spin-polarised): from 13 s (32 atoms, 24 k-points, bands at 1 k-point) to 5.7 min (96 atoms, 12 k-points, bands at 29 k-points, cell with vacuum) on 16 vCPUs, summing to 13 min.", "HSE06 single point with band energies (32 atoms, 24 k-points, bands at 2 k-points, spin-polarised): 58 s on 16 vCPUs (AMD EPYC).", "HSE06 single point, 3 runs (64 atoms, 6 k-points, spin-polarised, cell with vacuum): 2.6 to 5.8 min each on 16 vCPUs, summing to 11 min.", "Together these used 16 vCPU-hours.", "These runs were for 3 cuts of its faces together."]}}